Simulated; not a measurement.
{"series": "Core levels after adsorption of SiMe(OMe)3 on the metals, nitrides and oxides that meet in selective deposition", "what_changes": "the surface", "about": "These values are gathered from the members' own records, and the series may have further members that aren't given here. A pair of members is compared in the methods that have both. The methods disagree on it if two put it in opposite orders, each by more than any stated margin, and it's otherwise too close to tell if one is within that margin. Signs are counted likewise. A percentage is null where the mean size is within the margin. Agreement between methods doesn't show that they're right.", "quantities": [{"quantity": "shift from free SiMe(OMe)3's Si bonded to 3 O and C, in eV", "methods_and_checks": ["Plane-wave PAW DFT in VASP 6.6.1, as the difference of total energies with and without a core hole, corrected on a surface for the hole's periodic images. Each functional takes the same structure, which r²SCAN+rVV10 in our DFT code relaxed, mostly from a learned potential's proposal. Each element's binding energies are tied to one measured line, so the functionals' agreement on their size shows little, and it's their changes between members that test them. The runs have a frozen core, and on our test molecules r²SCAN's 2p shifts of Al, Si, P and S were on average 6 to 7% larger than all-electron PySCF's, by up to 0.6 eV, and some metals' were off by as large a share or more. A small shift whose initial- and final-state parts nearly cancel can be off by a larger one. A member with unlike atoms of an element gives the sort that its note names. Unless the quantity names an element, that atom can be of another element from one member to the next, as the one that binds comes first. Outside metals each face has its own zero, its vacuum level, so a change of binding energy between faces includes that of their potentials, and spectra wouldn't show it as it stands. Members can differ in their site and coverage, and their own records have the known errors."], "members": [{"member": "bare Cu(111)", "note": "2p3/2 of Si in SiMe(OMe)3, bonded to 3 O and C; counted from free SiMe(OMe)3's Si bonded to 3 O and C; its own record has a doubt; its sort is unchecked against measurements. With a hole in every cell the work function is under 2 eV, so the species probably draws too many electrons.", "r²SCAN": 0.27, "RPBE": 0.09, "PBEsol": 0.18}, {"member": "α-cristobalite SiO₂(101) with 4.9 single silanols per nm²", "note": "2p3/2 of Si in SiMe(OMe)3 (which has no bond to the surface), bonded to 3 O and C; counted from free SiMe(OMe)3's Si bonded to 3 O and C; its sort is unchecked against measurements", "r²SCAN": 0.94, "HSE06": 0.95, "PBEsol": 0.9}], "agreement": {"margin": 0.1, "all methods": {"on_each_member's_sign": {"agree": 1, "disagree": 0, "too_close_to_tell": 1}, "on_each_pair's_order": {"agree": 1, "disagree": 0}}, "PBEsol against r²SCAN": {"on_each_member's_sign": {"agree": 2, "disagree": 0}, "on_each_pair's_order": {"agree": 1, "disagree": 0}, "mean_difference": -0.065, "mean_absolute_difference_as_percent_of_the_mean_size": 10.7, "mean_absolute_difference_in_changes_between_members_as_percent_of_their_mean_size": 7.5}}}, {"quantity": "shift from free SiMe(OMe)3's O bonded to C and Si, in eV", "methods_and_checks": ["Plane-wave PAW DFT in VASP 6.6.1, as the difference of total energies with and without a core hole, corrected on a surface for the hole's periodic images. Each functional takes the same structure, which r²SCAN+rVV10 in our DFT code relaxed, mostly from a learned potential's proposal. Each element's binding energies are tied to one measured line, so the functionals' agreement on their size shows little, and it's their changes between members that test them. The runs have a frozen core, and on our test molecules r²SCAN's 2p shifts of Al, Si, P and S were on average 6 to 7% larger than all-electron PySCF's, by up to 0.6 eV, and some metals' were off by as large a share or more. A small shift whose initial- and final-state parts nearly cancel can be off by a larger one. A member with unlike atoms of an element gives the sort that its note names. Unless the quantity names an element, that atom can be of another element from one member to the next, as the one that binds comes first. Outside metals each face has its own zero, its vacuum level, so a change of binding energy between faces includes that of their potentials, and spectra wouldn't show it as it stands. Members can differ in their site and coverage, and their own records have the known errors."], "members": [{"member": "bare Cu(111)", "note": "1s of O in SiMe(OMe)3, bonded to C and Si, and to Cu of the surface; counted from free SiMe(OMe)3's O bonded to C and Si; its own record has a doubt; its sort is unchecked against measurements. With a hole in every cell the work function is under 2 eV, so the species probably draws too many electrons.", "r²SCAN": -0.08, "RPBE": -0.27, "PBEsol": -0.15}, {"member": "α-cristobalite SiO₂(101) with 4.9 single silanols per nm²", "note": "1s of O in SiMe(OMe)3 (which has no bond to the surface), bonded to C and Si; counted from free SiMe(OMe)3's O bonded to C and Si; its sort is unchecked against measurements", "r²SCAN": 0.78, "HSE06": 0.78, "PBEsol": 0.75}], "agreement": {"margin": 0.1, "all methods": {"on_each_member's_sign": {"agree": 1, "disagree": 0, "too_close_to_tell": 1}, "on_each_pair's_order": {"agree": 1, "disagree": 0}}, "PBEsol against r²SCAN": {"on_each_member's_sign": {"agree": 1, "disagree": 0, "too_close_to_tell": 1}, "on_each_pair's_order": {"agree": 1, "disagree": 0}, "mean_difference": -0.05, "mean_absolute_difference_as_percent_of_the_mean_size": 11.6, "mean_absolute_difference_in_changes_between_members_as_percent_of_their_mean_size": 4.7}}}, {"quantity": "shift from free SiMe(OMe)3's C bonded to 3 H and O, in eV", "methods_and_checks": ["Plane-wave PAW DFT in VASP 6.6.1, as the difference of total energies with and without a core hole, corrected on a surface for the hole's periodic images. Each functional takes the same structure, which r²SCAN+rVV10 in our DFT code relaxed, mostly from a learned potential's proposal. Each element's binding energies are tied to one measured line, so the functionals' agreement on their size shows little, and it's their changes between members that test them. The runs have a frozen core, and on our test molecules r²SCAN's 2p shifts of Al, Si, P and S were on average 6 to 7% larger than all-electron PySCF's, by up to 0.6 eV, and some metals' were off by as large a share or more. A small shift whose initial- and final-state parts nearly cancel can be off by a larger one. A member with unlike atoms of an element gives the sort that its note names. Unless the quantity names an element, that atom can be of another element from one member to the next, as the one that binds comes first. Outside metals each face has its own zero, its vacuum level, so a change of binding energy between faces includes that of their potentials, and spectra wouldn't show it as it stands. Members can differ in their site and coverage, and their own records have the known errors."], "members": [{"member": "bare Cu(111)", "note": "1s of C in SiMe(OMe)3, bonded to 3 H and O; counted from free SiMe(OMe)3's C bonded to 3 H and O; its sort is unchecked against measurements", "r²SCAN": -0.64, "RPBE": -0.84, "PBEsol": -0.72}, {"member": "α-cristobalite SiO₂(101) with 4.9 single silanols per nm²", "note": "1s of C in SiMe(OMe)3 (which has no bond to the surface), bonded to 3 H and O; counted from free SiMe(OMe)3's C bonded to 3 H and O; its sort is unchecked against measurements", "r²SCAN": 0.36, "HSE06": 0.36, "PBEsol": 0.3}], "agreement": {"margin": 0.1, "all methods": {"on_each_member's_sign": {"agree": 2, "disagree": 0}, "on_each_pair's_order": {"agree": 1, "disagree": 0}}, "PBEsol against r²SCAN": {"on_each_member's_sign": {"agree": 2, "disagree": 0}, "on_each_pair's_order": {"agree": 1, "disagree": 0}, "mean_difference": -0.07, "mean_absolute_difference_as_percent_of_the_mean_size": 14.0, "mean_absolute_difference_in_changes_between_members_as_percent_of_their_mean_size": 2.0}}}, {"quantity": "shift from free SiMe(OMe)3's C bonded to 3 H and Si, in eV", "methods_and_checks": ["Plane-wave PAW DFT in VASP 6.6.1, as the difference of total energies with and without a core hole, corrected on a surface for the hole's periodic images. Each functional takes the same structure, which r²SCAN+rVV10 in our DFT code relaxed, mostly from a learned potential's proposal. Each element's binding energies are tied to one measured line, so the functionals' agreement on their size shows little, and it's their changes between members that test them. The runs have a frozen core, and on our test molecules r²SCAN's 2p shifts of Al, Si, P and S were on average 6 to 7% larger than all-electron PySCF's, by up to 0.6 eV, and some metals' were off by as large a share or more. A small shift whose initial- and final-state parts nearly cancel can be off by a larger one. A member with unlike atoms of an element gives the sort that its note names. Unless the quantity names an element, that atom can be of another element from one member to the next, as the one that binds comes first. Outside metals each face has its own zero, its vacuum level, so a change of binding energy between faces includes that of their potentials, and spectra wouldn't show it as it stands. Members can differ in their site and coverage, and their own records have the known errors."], "members": [{"member": "bare Cu(111)", "note": "1s of C in SiMe(OMe)3, bonded to 3 H and Si; counted from free SiMe(OMe)3's C bonded to 3 H and Si; its own record has a doubt; its sort is unchecked against measurements. With a hole in every cell the work function is under 2 eV, so the species probably draws too many electrons.", "r²SCAN": 0.03, "RPBE": -0.17, "PBEsol": -0.06}, {"member": "α-cristobalite SiO₂(101) with 4.9 single silanols per nm²", "note": "1s of C in SiMe(OMe)3 (which has no bond to the surface), bonded to 3 H and Si; counted from free SiMe(OMe)3's C bonded to 3 H and Si; its sort is unchecked against measurements", "r²SCAN": 0.83, "HSE06": 0.83, "PBEsol": 0.78}], "agreement": {"margin": 0.1, "all methods": {"on_each_member's_sign": {"agree": 1, "disagree": 0, "too_close_to_tell": 1}, "on_each_pair's_order": {"agree": 1, "disagree": 0}}, "PBEsol against r²SCAN": {"on_each_member's_sign": {"agree": 1, "disagree": 0, "too_close_to_tell": 1}, "on_each_pair's_order": {"agree": 1, "disagree": 0}, "mean_difference": -0.07, "mean_absolute_difference_as_percent_of_the_mean_size": 16.3, "mean_absolute_difference_in_changes_between_members_as_percent_of_their_mean_size": 5.0}}}]}